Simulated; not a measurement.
{"reaction": "ZnCl2 + HF → ZnFCl + HCl", "what": "Exchange of Cl in zinc dichloride with HF, in the gas", "about": "Each species is calculated as one uncharged molecule in vacuum, in its lowest form found, whatever its form in a real solid, liquid or vapour. Molecules are chosen to fill series, and some have never been made.", "series": ["Exchange of X in ZnX2 with HF, in the gas", "Exchange of Cl in ZnCl2 with a co-reactant, in the gas"], "method": {"program": "The DFT code, in Gaussian basis sets, with all electrons and scalar relativity (X2C).", "structures": "Shapes, conformers and spins were searched with the learned potential OrbMol-v2. The lowest few of each spin were then relaxed in PBE0-D3(BJ), which also gave the harmonic vibrations. That used x2c-TZVPPall on C and H, and the energies' basis on other atoms.", "energies": "Single points on those structures, each with a search for lower electronic states, in x2c-TZVPPall (quadruple zeta from K on) with added diffuse functions, and with no counterpoise correction. Open shells are unrestricted, and so is a singlet where that lowers it. Each species has the spin that is lowest in ωB97M-V, which is the main method. ωB97M(2) is a double hybrid.", "CCSD(T)": "On restricted Hartree–Fock orbitals, in x2c-TZVPPall, plus MP2's change on going to x2c-QZVPPall with added diffuse functions. Hf to Hg instead have cc-pwCVTZ-PP and cc-pwCVQZ-PP, with core potentials. The valence is correlated, with any shells just under it, and the rest is frozen. It isn't extrapolated to a complete basis.", "thermal_terms": "An ideal gas at 1 bar, of rigid rotors with PBE0-D3(BJ)'s unscaled harmonic vibrations. The entropy of modes under about 100 cm⁻¹ is damped by Grimme's formula. Only one conformer counts, so entropies and free energies of floppy molecules are rough. All the methods share these terms, and the spin–orbit shift.", "charges_and_bond_orders": "Intrinsic charges and spin populations come from the DFT code's own form of intrinsic atomic orbitals, and bond orders are Wiberg–Mayer indices in similar orbitals.", "spin_orbit_coupling": "Only degenerate radicals' first-order lowering is counted, from their PBE0 orbitals, or for a free atom from the DFT code's built-in PBE atom."}, "check_against_measurements": "This reaction counts as unchecked, as the check had too few cases like it. On 30 measured exchange enthalpies (nearly all the mean, per ligand, of replacing all of a centre's halides, methyls or hydrides with HF or water), ωB97M-V is off by a mean of 5 kJ/mol (11%), and passes the marks that were set beforehand.", "check_of_the_search": "Of 139 random reactions that were searched again, with 2.5 times the effort and other random starts, 0 of 263 species and 2 of 32 saddles came out over 4 kJ/mol lower. The largest fall in a barrier was 41 kJ/mol (13%). The reaction enthalpies moved by a mean of 0.1 kJ/mol (0.04%). That leaves out 1 whose repeat hadn't ended.", "products_less_reactants": {"enthalpy_at_298_K_kJ_per_mol": {"ωB97M-V": 59.0, "PBE0-D3(BJ)": 63.8, "r²SCAN-D4": 56.5, "ωB97M(2)": 57.9, "CCSD(T)": 59.9}, "agreement": "The 5 values agree on its sign. They span 7 kJ/mol, or 12% of ωB97M-V's.", "its_parts_kJ_per_mol": {"ωB97M-V electronic energy": 64.7, "spin–orbit shift": 0.0, "PBE0-D3(BJ) zero-point energy": -5.0, "heating to 298 K": -0.7}, "PBE0-D3(BJ)_entropy_at_298_K_J_per_mol_K": 9, "ωB97M-V_Gibbs_energy_at_1_bar_kJ_per_mol": {"298 K": 56, "500 K": 54, "700 K": 52}, "D3(BJ)_dispersion's_part_of_PBE0's_value_kJ_per_mol": 1.8}, "barrier": {"path": "One step, in the reactant's spin, in which one molecule of the co-reactant binds to the centre, and passes a hydrogen to the leaving ligand's donor atom. No other mechanism was searched, and one may be faster. Any complex of the two reactants isn't calculated here. Where a Lewis acid meets a base such as NH3 or H2O, the barrier from their complex can be higher by 100 kJ/mol or more.", "search": "It's the lowest found in 16 tries with the learned potential OrbMol-v2, refined in PBE0-D3(BJ). It was followed downhill to both sides in PBE0-D3(BJ) too.", "check_against_measurements": "This kind of step is unchecked, as the check had no such case. A check on 9 measured activation energies (of β-hydride elimination from alkyls of B, Al and Ga, and of the decay of SiH4, Si2H6 and GeH4) missed its marks, as only 5 gave a saddle in PBE0. With ωB97M-V added for such saddles, 9 of the same cases give one, and ωB97M-V is off by a mean of 10 kJ/mol (6.3%), and most on Si2H6, whose saddle lies under its products. Its changes between like molecules are 83% off, and too few are clear for a verdict.", "notes": ["In enthalpy the saddle lies below the separate products, so parting those takes more than this barrier."], "from_the_separate_reactants_to_the_saddle_without_tunnelling": {"enthalpy_at_298_K_kJ_per_mol": {"ωB97M-V": 33.3, "PBE0-D3(BJ)": 31.5, "r²SCAN-D4": 19.2, "ωB97M(2)": 34.7, "CCSD(T)": 32.2}, "agreement": "The 5 values agree on its sign. They span 15 kJ/mol, or 46% of ωB97M-V's.", "its_parts_kJ_per_mol": {"ωB97M-V electronic energy": 41.6, "spin–orbit shift": 0.0, "PBE0-D3(BJ) zero-point energy": -2.6, "heating to 298 K": -5.7}, "PBE0-D3(BJ)_entropy_at_298_K_J_per_mol_K": -117, "ωB97M-V_Gibbs_energy_at_1_bar_kJ_per_mol": {"298 K": 68, "500 K": 92, "700 K": 117}, "D3(BJ)_dispersion's_part_of_PBE0's_value_kJ_per_mol": -3.6}, "saddle_in_PBE0-D3(BJ)": {"imaginary_wavenumber_cm⁻¹": 167, "breaking": [{"bond": "F–H", "length_Å": 1.463, "order": 0.18}, {"bond": "Zn–Cl", "length_Å": 2.5, "order": 0.15}], "forming": [{"bond": "Cl–H", "length_Å": 1.376, "order": 0.72}, {"bond": "Zn–F", "length_Å": 1.828, "order": 0.24}], "moving_hydrogen's_intrinsic_charge_e": 0.29, "centre's_intrinsic_charge_e": 1.43, "atoms_Å": "Zn 0.000 0.000 0.000; Cl 1.931 0.730 -0.181; Cl -2.023 0.698 -1.293; F -1.362 -1.031 0.651; H -2.140 -0.281 -0.334"}}, "rates": {"method": "Transition-state theory for this one path, with no tunnelling or recrossing, for a free precursor molecule in 100 Pa of the co-reactant. It's capped where the step or its reverse would outrun the collisions of hard spheres 5 Å across. Where the two bind by over about 90 kJ/mol, most of the precursor can be held as their complex, and reacts more slowly than this. It's the forward rate alone, in the high-pressure limit, so a small molecule at a reactor's pressure can be far slower, and a surface far faster. The rates aren't checked against measurements, and an error of 10 kJ/mol changes one 8-fold at 300 °C. The methods share their entropies, whose error can be tenfold too, and isn't in the spread.", "200 °C": {"log10_of_the_rate_per_s": {"ωB97M-V": 0.2, "PBE0-D3(BJ)": 0.3, "r²SCAN-D4": 1.1, "ωB97M(2)": 0.0, "CCSD(T)": 0.3}, "spread_across_methods_in_powers_of_ten": 1.1, "in_ωB97M-V": {"set_by": "the saddle", "ΔH_kJ_per_mol": 32, "log10_of_the_prefactor_of_exp(−ΔH/RT)_per_s": 3.7}}, "300 °C": {"log10_of_the_rate_per_s": {"ωB97M-V": 0.9, "PBE0-D3(BJ)": 1.0, "r²SCAN-D4": 2.1, "ωB97M(2)": 0.7, "CCSD(T)": 1.0}, "spread_across_methods_in_powers_of_ten": 1.4, "in_ωB97M-V": {"set_by": "the saddle", "ΔH_kJ_per_mol": 31, "log10_of_the_prefactor_of_exp(−ΔH/RT)_per_s": 3.7}}, "400 °C": {"log10_of_the_rate_per_s": {"ωB97M-V": 1.4, "PBE0-D3(BJ)": 1.5, "r²SCAN-D4": 2.4, "ωB97M(2)": 1.2, "CCSD(T)": 1.4}, "spread_across_methods_in_powers_of_ten": 1.2, "in_ωB97M-V": {"set_by": "the saddle", "ΔH_kJ_per_mol": 31, "log10_of_the_prefactor_of_exp(−ΔH/RT)_per_s": 3.8}}}, "species": [{"species": "ZnCl2", "name": "zinc dichloride", "formula": "Cl2Zn", "spin": "singlet", "starts_relaxed": {"by the learned potential": 8, "by DFT, until clearly higher": 3}, "in_PBE0-D3(BJ)": {"bonds_to_the_centre": [{"ligand": "Cl", "count": 2, "distances_Å": {"Zn–Cl": 2.066}, "bond_order": 0.51, "relaxed_force_constant_N_per_m": 273, "ligand's_intrinsic_charge_e": -0.67}], "angles_degrees": {"Cl–Zn–Cl": [180]}, "centre's_charge_e": {"intrinsic": 1.34, "Bader": 1.11}, "dipole_moment_D": 0.0, "highest_filled_level_eV": -9.17, "orbital_gap_eV": 7.49, "zero_point_energy_kJ_per_mol": 6.6, "entropy_at_298_K_J_per_mol_K": 274, "strongest_harmonic_infrared_bands_[cm⁻¹,km/mol]": [[109, 24], [519, 76]], "atoms_Å": "Zn 0.000 0.000 0.000; Cl 1.932 -0.176 0.710; Cl -1.933 0.175 -0.709"}}, {"species": "HF", "name": "hydrogen fluoride", "formula": "HF", "smiles": "F", "spin": "singlet"}, {"species": "ZnFCl", "name": "chlorofluorozinc", "formula": "ClFZn", "spin": "singlet", "starts_relaxed": {"by the learned potential": 8, "by DFT, until clearly higher": 3}, "in_PBE0-D3(BJ)": {"bonds_to_the_centre": [{"ligand": "F", "count": 1, "distances_Å": {"Zn–F": 1.726}, "bond_order": 0.37, "relaxed_force_constant_N_per_m": 421, "ligand's_intrinsic_charge_e": -0.78}, {"ligand": "Cl", "count": 1, "distances_Å": {"Zn–Cl": 2.055}, "bond_order": 0.56, "relaxed_force_constant_N_per_m": 282, "ligand's_intrinsic_charge_e": -0.65}], "angles_degrees": {"Cl–Zn–F": [180]}, "centre's_charge_e": {"intrinsic": 1.44, "Bader": 1.24}, "dipole_moment_D": 0.6, "highest_filled_level_eV": -9.45, "orbital_gap_eV": 7.65, "zero_point_energy_kJ_per_mol": 8.5, "entropy_at_298_K_J_per_mol_K": 269, "strongest_harmonic_infrared_bands_[cm⁻¹,km/mol]": [[140, 49], [426, 7], [716, 95]], "atoms_Å": "Zn 0.000 0.000 0.000; F -1.398 0.462 0.900; Cl 1.665 -0.550 -1.072"}}, {"species": "HCl", "name": "hydrogen chloride", "formula": "HCl", "smiles": "Cl", "spin": "singlet"}], "run_times": ["search over shapes, conformers and spins, with the learned potential OrbMol-v2, 4 runs (2 to 3 atoms): 9 to 10 s each on 4 vCPUs (AMD EPYC, Intel Xeon).", "PBE0-D3(BJ) relaxations and vibrations, in the DFT code, 4 runs (2 to 3 atoms): 4 to 43 s each on 4 vCPUs (AMD EPYC).", "single points in four functionals, with PBE0's charges and bond orders, in the DFT code, 5 runs (2 to 5 atoms): 8 to 27 s each on 4 vCPUs (AMD EPYC).", "CCSD(T) in a triple-zeta basis, and MP2 in a quadruple-zeta one, in the DFT code, 4 runs (2 to 3 atoms): 3 to 9 s each on 4 vCPUs (AMD EPYC).", "search for the saddle point, with the learned potential OrbMol-v2 (5 atoms): 41 s on 4 vCPUs (AMD EPYC).", "PBE0-D3(BJ) saddle search and vibrations, in the DFT code (5 atoms): 117 s on 4 vCPUs (AMD EPYC).", "CCSD(T) in a triple-zeta basis, and MP2 in a quadruple-zeta one, in the DFT code (5 atoms): 18 s on 8 vCPUs (AMD EPYC)."]}